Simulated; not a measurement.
{"formula": "ScTi2Al2", "space_group": "P4/mbm", "property": "relaxed structure and formation energy", "method": {"name": "r²SCAN", "program": "dft", "known_error": "On alloys and other crystals with few anions or none in our tests, it missed measured formation enthalpies by 0.05 eV per atom and volumes by 1.5% on average. Its competing phases and elements may have used any of our builds. Put on one zero, their energies agreed within 0.13 meV per atom in nine of ten, but about one magnetic run in fifty ended in another state."}, "notes": ["A learned potential took the relaxation's first steps, and DFT finished it. No distortion of lower symmetry was looked for, except any that an order of spins or orbitals brings, so the crystal may be unstable against one.", "The hull is built from a list of measured and predicted phases of these elements, in the same method. Most of those were relaxed by a learned potential and then loosely by DFT, which in a few left the potential's cell as it was.", "In our tests the cohesive energies of 22 transition metals missed by 0.4 eV per atom on average, and a compound carries its elements' errors in proportion.", "The states at the Fermi level are averaged over about 0.1 eV.", "The formation energy is relative to hcp Sc (ferromagnetic in r²SCAN, unlike the real metal; the moments lower that metal by about 40 meV per Sc atom), ω-Ti (lower in r²SCAN than its usual form) and fcc Al.", "Our list of phases has no other structure of this formula, so none was compared.", "r²SCAN can give a metal moments that are too large, or that the real one lacks, and can choose the wrong order."], "structure": {"cell": {"a": 7.489, "c": 3.261}, "sites": [["Sc", "2a", 0, 0, 0], ["Ti", "4h", 0.1728, 0.6728, 0.5], ["Al", "4g", 0.3753, 0.8753, 0]], "relaxed_in": "r²SCAN", "before_relaxation": {"source": "a calculated one from the Alexandria database", "space_group": "P4/mbm", "cell": {"a": 7.518, "c": 3.195}, "sites": [["Sc", "2a", 0, 0, 0], ["Ti", "4h", 0.1746, 0.6746, 0.5], ["Al", "4g", 0.3772, 0.8772, 0]]}}, "values": {"formation_energy_eV_per_atom": -0.323, "energy_above_hull_meV_per_atom": 76, "cohesive_energy_eV_per_atom": 4.44, "band_gap_eV": 0.0, "states_at_fermi_level_per_eV_per_atom": 1.2, "unenhanced_sommerfeld_coefficient_mJ_per_K2_per_mol_of_atoms": 2.82, "density_g_per_cm3": 3.53, "volume_Å3_per_atom": 18.29, "magnetic_order": "antiferromagnetic", "kind_of_order_is_decided_in_this_method": true, "net_moment_μB_per_formula_unit": 0.0, "dimensions_of_bonding": 3, "is_polar": false, "nearest_neighbours_Å": {"Al–Al": 2.64, "Ti–Al": 2.69, "Sc–Al": 2.96}, "neighbours": {"Sc": "4 Al at 2.96 Å, 8 Ti at 3.22 Å and 2 Sc at 3.26 Å", "Ti": "6 Al (2 at 2.69 and 4 at 2.78 Å), 4 Sc at 3.22 Å and 2 Ti at 3.26 Å", "Al": "1 Al at 2.64 Å, 6 Ti (2 at 2.69 and 4 at 2.78 Å) and 2 Sc at 2.96 Å"}, "lowest_mixture_of_other_formulas": [{"formula": "Ti3Al", "space_group": "P6_3/mmc", "share_of_atoms": 0.4, "formation_energy_eV_per_atom": -0.296, "structure_is_from": "the Materials Project"}, {"formula": "ScAl", "space_group": "Pbam", "share_of_atoms": 0.4, "formation_energy_eV_per_atom": -0.479, "structure_is_from": "OQMD"}, {"formula": "TiAl", "space_group": "P4/mmm", "share_of_atoms": 0.2, "formation_energy_eV_per_atom": -0.444, "structure_is_from": "the Materials Project"}], "energy_above_that_mixture_meV_per_atom": 76}, "run_times": {"relaxation_and_ground_state": ["The learned potential PET-MAD, first guess at the structure, which DFT may not use (10 atoms): 13 s on 4 vCPUs (AMD EPYC).", "r²SCAN single point, 7 runs (10 atoms): from 9 s (63 k-points, spin-polarised) to 21 s (192 k-points, spin-polarised, light settings) on 4 vCPUs, summing to 1.7 min.", "r²SCAN single point, 13 runs (spin-polarised): from 5 s (10 atoms, 192 k-points, light settings) to 31 s (20 atoms, 250 k-points) on 16 vCPUs, summing to 2.8 min.", "r²SCAN relaxation, 5 runs (spin-polarised): from 20 s (10 atoms, 216 k-points, 6 steps) to 96 s (10 atoms, 216 k-points, 16 steps) on 16 vCPUs, summing to 3.6 min.", "r²SCAN single point with band energies (20 atoms, 250 k-points, bands at 88 k-points, spin-polarised): 51 s on 16 vCPUs (Intel Xeon).", "Together these used 2.0 vCPU-hours."]}}